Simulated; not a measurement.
{"formula": "Mg2SbN", "space_group": "R-3m", "property": "band gap", "method": {"name": "HSE06, without phonons or spin–orbit coupling, but for the values that name the coupling", "program": "dft", "known_error": "In our tests HSE06 closed several narrow gaps, of up to 0.3 eV, and an optical one of 0.75 eV. A zero can also be false where the real crystal has a lower symmetry."}, "notes": ["The calculation keeps the crystal's symmetry, so it could miss a gap that needs orbitals or charges to order, or atoms to pair."], "values": {"band_gap_eV": 0.0, "band_gap_with_spin_orbit_eV": 0.0}, "structure": {"cell": {"a": 3.25, "c": 21.877}, "sites": [["Mg", "6c", 0, 0, 0.2129], ["Sb", "3a", 0, 0, 0], ["N", "3b", 0, 0, 0.5]], "relaxed_in": "r²SCAN", "starting_structure": "a calculated one from the Alexandria database"}, "ground_state": {"method": "r²SCAN", "program": "dft", "energy_above_hull_meV_per_atom": 35, "band_gap_eV": 0.0, "band_gap_with_spin_orbit_eV": 0.0, "magnetic_order": "none"}, "notes_on_the_results": {"notes": ["When HSE06 is made self-consistent with spin–orbit coupling, there is still no gap."]}, "run_times": {"this_property": ["HSE06 single point with band energies (4 atoms, 256 k-points, bands at 7 k-points): 46 s on 16 vCPUs (AMD EPYC).", "r²SCAN+SOC single point with band energies (4 atoms, 400 k-points, with a search for the band edges over many further k-points): 7 s on 16 vCPUs (AMD EPYC).", "HSE06+SOC single point with band energies (4 atoms, 256 k-points, bands at 1 k-point): 74 s on 16 vCPUs (AMD EPYC).", "Together these used 34 vCPU-minutes."]}}